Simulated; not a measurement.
{"formula": "NpO2F2", "space_group": "R-3m", "property": "magnetic ground state among collinear orders", "method": {"name": "r²SCAN+rVV10", "program": "dft", "known_error": "On compounds of Ce, Yb and the actinides in our tests, it told rightly whether a magnet has a net moment or is an antiferromagnet in 29 of 41, and gave moments to 30 of 43 that have no magnetic order."}, "notes": ["The moments are spins alone, and a site's is that within a sphere whose radius is about 0.4 of its atom's shortest bond.", "A partly filled 5f shell has several states in r²SCAN, and a calculation can end in one that is up to 0.1 eV per atom above the lowest, with another gap and another ranking of the magnetic orders.", "The moments on neptunium are the spins alone, without the orbital moment, which opposes the spin and is usually as large or larger. The real moments on neptunium, and their order, may be quite different, or they may vanish.", "r²SCAN puts the filled 5f levels of neptunium too high and the empty ones too low, so the real gap may be much wider than r²SCAN's, as it was by 1.5 to 2 eV in our tests of three dioxides."], "caution": "Some of these results are doubtful; see the notes after them.", "values": {"magnetic_order": "ferromagnetic", "kind_of_order_is_decided_in_this_method": false, "net_moment_μB_per_formula_unit": 1.0, "magnetisation_T": 0.15, "site_moments_μB": {"Np": 0.79, "O": -0.06}, "list_of_orders": [{"order": "spins opposed in none of the Np–Np pairs at 4.18 Å, all at 5.56 Å and all at 6.96 Å", "energy_meV_per_magnetic_atom": -0.2}, {"order": "parallel spins", "energy_meV_per_magnetic_atom": 0}, {"order": "spins opposed in 1/3 of the Np–Np pairs at 4.18 Å, 5/6 at 5.56 Å and half at 6.96 Å", "energy_meV_per_magnetic_atom": 0.1}, {"order": "spins opposed in 2/3 of the Np–Np pairs at 4.18 Å, 2/3 at 5.56 Å and 1/3 at 6.96 Å", "energy_meV_per_magnetic_atom": 0.4}]}, "structure": {"cell": {"a": 4.183, "c": 15.031}, "sites": [["Np", "3a", 0, 0, 0], ["O", "6c", 0, 0, 0.1159], ["F", "6c", 0, 0, 0.3379]], "relaxed_in": "r²SCAN+rVV10", "starting_structure": "a calculated one from the Materials Project"}, "ground_state": {"method": "r²SCAN+rVV10", "program": "dft", "energy_above_hull_meV_per_atom": null}, "notes_on_the_results": {"notes": ["By their coarse meshes of k-points, the list's energies can be several meV off.", "The lowest orders that were compared lie within 1 meV per magnetic atom of each other, so in this method the crystal would order only below about 10 K, if at all, unless other pairs of spins couple more strongly.", "The magnetic order is undecided, since the lowest states are too close to rank with confidence. One of them has opposed spins and no net moment, and the values are for another.", "No state is clearly lower than this one, of those found from eight collinear starts. The list's distances and energies, per Np, are from rougher runs with fewer k-points, on the structure relaxed from parallel spins. With the full k-points, and relaxed only where that promised a gain, the best other state lies 0.2 meV per Np lower. That is so slight that parallel spins are shown by convention. In the rougher runs, an opposed order at +0.4 meV per Np has a gap in r²SCAN+rVV10 that is 0.08 eV wider than parallel spins'. The list leaves out further states.", "The gap can differ in other magnetic orders that lie close in energy.", "The f electrons can settle in several states here, and a plain start needn't reach the lowest. So after a first relaxation and search of the magnetic orders, the DFT code searched for it, on coarse settings and with no symmetry imposed. The r²SCAN+rVV10 structure and order were then found again, starting from that search's orbitals. A lower state may still exist, as in a larger cell. The starts and orders that this record tells of are the second search's. Each search of the orbitals was also tried with a negligible U, of 10⁻⁶ eV, which can change where it ends. The crystal isn't compared with competing phases, since their orbitals weren't searched in that way. The ground state wasn't run with spin–orbit coupling."]}}